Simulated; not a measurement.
{"formula": "SrZn2Sb2", "space_group": "P-3m1", "property": "point defect", "of": {"defect": "Zn on Sb's site"}, "method": {"name": "r²SCAN+rVV10 supercell at one k-point, searched from several starting structures in PBEsol, corrected for its size, and set against HSE06's band edges", "program": "VASP 6.6.1, with our DFT code for the band edges and the permittivity, and pydefect 0.10.1 for the correction", "known_error": "This sort of defect wasn't checked systematically, but donors' levels deeper than 0.1 eV were 0.4 eV from measured ones on average, and anion vacancies' 0.6 eV; formation energies were 0.5 eV off for Schottky and Frenkel pairs, nearly all in halides, and a like calculation of neutral oxygen vacancies was 0.8 eV off; those tests had no host whose gap r²SCAN closes."}, "caution": "Some of these results are doubtful; see the notes after them.", "structure": {"cell": {"a": 4.486, "c": 7.684}, "sites": [["Sr", "1a", 0, 0, 0], ["Zn", "2d", "1/3", "2/3", 0.3669], ["Sb", "2d", "1/3", "2/3", 0.729]], "relaxed_in": "r²SCAN+rVV10", "starting_structure": "a measured one from the Crystallography Open Database"}, "values": {"host_band_gap_eV": 0.38, "stable_charges": [1, 0, -1], "transition_levels": [{"charges": "+1/0", "above_valence_band_eV": 0.11, "below_conduction_band_eV": 0.26}, {"charges": "0/-1", "above_valence_band_eV": 0.2, "below_conduction_band_eV": 0.18}], "formation_energy_with_fermi_level_at_valence_band_top_eV": {"+1": 1.93, "0": 2.04, "-1": 2.24, "-2": 2.81}, "formation_energy_with_fermi_level_in_mid_gap_eV": 2.04, "growth_for_these_energies": {"favours_the_defect": "most", "chemical_potentials_from_elements_at_0_K_eV": {"Zn": -0.06, "Sb": -0.33}, "in_equilibrium_with": ["solid Sr₄Zn₅₁ from the Materials Project", "solid Sr₂ZnSb₂ (structure by analogy)"]}, "opposite_growth": {"chemical_potentials_from_elements_at_0_K_eV": {"Zn": -0.2, "Sb": 0.0}, "in_equilibrium_with": ["elemental Sb", "solid SrZnSb₂ from the Materials Project"], "adds_to_formation_energy_eV": 0.47}, "unpaired_electrons": {"+1": 0, "0": 1, "-1": null}, "capture_of_a_carrier": {"charge_before": -1, "captures": "hole", "zero_phonon_line_eV": 0.2, "relaxation_energy_eV": 0.16, "mean_phonon_energy_meV": 11, "huang_rhys_factor": 15.1, "classical_barrier_to_nonradiative_capture_eV": 0.0, "emission_peak_if_radiative_eV": null, "emission_width_at_300_K_eV": null}}, "ground_state": {"method": "r²SCAN+rVV10", "program": "our DFT code", "energy_above_hull_meV_per_atom": 0, "magnetic_order": "none"}, "notes_on_the_results": {"notes": ["Charges from +1 to −3 were calculated, in a supercell of 50 atoms whose images lie 10.9 Å apart. There, at one mean-value k-point, away from Γ, VASP relaxed 17 defect structures with PBEsol, and then, with r²SCAN+rVV10, the best at each charge that the defect held. A relaxation stops, often at its first step in the second functional, once it is predicted to gain under 4 meV more in the first or 8 meV in the second, and that gain is counted. One that runs out of steps may have up to 50 meV left. The size correction (after Kumagai and Oba) uses a static permittivity of 18 to 21 by axis, from our DFT code's perturbation theory with r²SCAN. That functional gives this crystal next to no gap, so the permittivity is a rough one, from a coarse k-mesh that avoids the points of high symmetry.", "Aligned by the mean electrostatic potential, HSE06's valence-band top lies 0.15 eV below r²SCAN+rVV10's, and its conduction-band bottom 0.25 eV above r²SCAN+rVV10's, whose bands overlap by 0.02 eV with the supercell's settings. Since its bands meet or nearly do, r²SCAN+rVV10's edges needn't be the same states as HSE06's, so whatever rests on them is rough. Spin–orbit coupling is left out, and may narrow that gap by up to a few tenths of an eV. Unless it is said below, a deep level stays put while those edges move, so its depth changes by that edge's shift.", "At a charge of −1, it has 4 Zn at 2.44 to 2.52 Å and 3 Sr at 3.27 to 3.35 Å, where Sb had 4 Zn at 2.69 to 2.78 Å and 3 Sr at 3.32 Å, and lies 0.3 Å off the site. At a charge of 0, with one unpaired electron and 40% of the atoms' spin on two Zn and two Sb, it has 4 Zn at 2.45 to 2.54 Å and 2 Sr at 3.33 Å, where Sb had 4 Zn at 2.69 to 2.78 Å and 3 Sr at 3.32 Å (of which 1 Sr is now 3.53 Å away), and lies 0.3 Å off the site. At a charge of +1, it has 4 Zn at 2.51 to 2.55 Å and 2 Sr at 3.42 to 3.49 Å, where Sb had 4 Zn at 2.69 to 2.78 Å and 3 Sr at 3.32 Å (of which 1 Sr is now 3.74 Å away), and lies 0.3 Å off the site.", "At a charge of −1 the defect can capture a hole from the valence-band top, which frees 0.20 eV. The atoms then move, by 4.4 amu^½ Å in mass-weighted distance, and give 0.16 eV to phonons, so the emission peaks at 0.04 eV. Of that relaxation, 0.04 eV is the correction for the cell's size, mostly for the ions' polarisation beyond it. The motion and its forces are only those within the cell. By the forces that set off that motion, the phonons' mean energy is 11 meV, and so the Huang–Rhys factor is 15. That makes the band 0.10 eV wide at half its height in the cold, and 0.22 eV at 300 K. The two states' parabolas cross 0.00 eV up, which is the classical barrier to capture without light. Any error in HSE06's gap passes into these energies. Stiff modes rule the phonons' mean energy, so the Huang–Rhys factor is a lower bound. By these energies so much of what the capture frees goes to phonons that it would hardly give light, so its peak and width are only for information. In our tests in GaN, this method's emission peaks were 0.15 to 0.9 eV too low.", "The spin isn't settled, since with two unpaired electrons the charge of −1 lies only about 0.09 eV higher than with none.", "With the Fermi level at the valence-band top, the formation energy is 4.00 eV at a charge of −3. By these runs that charge is never stable, and in a larger cell the defect may not keep it.", "At a charge of −2, where it isn't stable, the last carriers may be the band's own, which only so small a cell holds near the defect. The level (+1/0) lies inside r²SCAN's own valence band, and would leave the gap if it moved with that edge to HSE06's. The level (0/−1) lies inside r²SCAN's own conduction band, and would leave the gap if it moved with that edge to HSE06's. The level (+1/0) lies so near the valence-band top that the charge +1 may not be stable. The charge 0 is stable by only 0.04 eV, which is within this method's error, so it may not be stable at all. Each charge's spin was chosen at a k-point that splits degenerate levels, and in PBEsol unless another came close there, so a higher one may be the true one. Only the nearest neighbours are listed, so longer bonds may be left out.", "The remaining notes are on the crystal's structure and ground state.", "Learned potentials relaxed some other structures of this formula and put them higher, and DFT didn't calculate them, so one may still be lower.", "The ground state's bands, in r²SCAN+rVV10, touch or overlap only slightly, and that functional can close a real gap."]}, "run_times": {"this_property": ["Our DFT code, r²SCAN single point, 2 runs (5 atoms): 6 s (75 k-points) and 9 s (847 k-points) on 4 vCPUs (AMD EPYC).", "Our DFT code, r²SCAN single point with band energies, 2 runs (5 atoms, 375 k-points): 7 s (bands at 9 k-points) and 15 s (bands at 203 k-points) on 4 vCPUs (AMD EPYC).", "Our DFT code, r²SCAN single point with band energies (5 atoms, 375 k-points, bands at 679 k-points): 8 s on 16 vCPUs (AMD EPYC).", "Our DFT code, HSE06 single point with band energies, 4 runs (5 atoms, 144 k-points): from 32 s (bands at 1 k-point) to 52 s (bands at 4 k-points) on 16 vCPUs (AMD EPYC), summing to 3.0 min.", "Our DFT code, r²SCAN single point with band energies (5 atoms, 196 k-points, bands at 4 k-points): 6 s on 4 vCPUs (AMD EPYC).", "Our DFT code, r²SCAN DFPT permittivity and Born charges with their ground state (5 atoms, 75 k-points): 2.4 min on 4 vCPUs (AMD EPYC).", "Our DFT code, r²SCAN DFPT Γ-point phonons with their ground state (5 atoms, 75 k-points): 4.7 min on 4 vCPUs (AMD EPYC).", "pydefect, finite-size charge corrections, 20 runs: 2 to 3 s each on 4 vCPUs (AMD EPYC), summing to 45 s.", "Its runs, timed or not, include those on the perfect crystal, and any on an element, but not those behind its hull of competing phases."]}}